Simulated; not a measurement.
{"formula": "La6CO2N2", "space_group": "C2/m", "property": "orbital make-up of the electronic states", "method": {"name": "r²SCAN, with Löwdin's projections of the states", "program": "our DFT code", "known_error": "In our tests on 61 crystals, our DFT code and VASP agreed within 0.05 eV on a centre and 1 point on a share nine times in ten, but another choice of orbitals often changes a share by 10 to 60% of itself, and typically moves a centre by 0.1 eV, or by 0.3 for an early metal's d and 0.7 for a metal's p."}, "notes": ["Our DFT code projects the states on free atoms' orbitals, made orthogonal by Löwdin's method, and our own script averages over energy, so counts and shares are approximate.", "A shell's centre is the mean energy of the middle 80% of its filled states, over all its element's atoms, and its marks are the means around their 10% and 90% points. Its count includes its share of the bonds, so a formally empty shell has one too.", "What a shell has below the lowest energy that is counted, as in the 2s bands of N, O and F, is left out, so its count can be short.", "Energies are from the Fermi level, and states are counted down to −12 eV. A shell may have gaps between its marks, so its centre is a mean and needn't be a level. Weight in a distant band can pull a mark far out, and the centre too.", "Densities of states are of both spins, and are converged to about 5%, except beside narrow peaks and in dips. Those at the Fermi level are averaged over about 0.1 eV, so beside a steep edge they take in its tail.", "The rest of the states lies in shells that aren't named, such as most elements' outer s, or in no orbital, as between the atoms. Most metals' empty p shells aren't projected on, so their neighbours' counts and shares take in part of that weight.", "The d shell of La is wide enough to take in part of the neighbours' states, so its weight in the filled states and at the Fermi level can be too high.", "The f shell of La is empty in the free atom, so its count is mixed in from other states, and its weight in the filled states and at the Fermi level depends much on the projection.", "The remaining notes are on the crystal's structure and ground state.", "r²SCAN can give a metal moments that are too large, or that the real one lacks, and can choose the wrong order."], "caution": "The crystal's structure or ground state is in some doubt; see the notes after the results.", "values": {"filled_shells": {"La 5d": {"electrons_per_atom": 1.7, "centre_eV": -2.4, "lower_mark_eV": -5.3, "upper_mark_eV": -0.3}, "La 4f": {"electrons_per_atom": 0.2, "centre_eV": -2.49, "lower_mark_eV": -4.9, "upper_mark_eV": -0.3}, "C 2p": {"electrons_per_atom": 3.0, "centre_eV": -1.72, "lower_mark_eV": -2.2, "upper_mark_eV": -1.4}, "O 2p": {"electrons_per_atom": 4.8, "centre_eV": -4.74, "lower_mark_eV": -5.0, "upper_mark_eV": -3.7}, "N 2p": {"electrons_per_atom": 3.9, "centre_eV": -2.92, "lower_mark_eV": -3.5, "upper_mark_eV": -2.4}}, "states_at_the_fermi_level_per_eV_per_atom": 0.38, "mean_states_per_eV_per_atom_in_ranges_from_the_fermi_level": {"−1.5 to 0 eV": 0.24, "−0.3 to 0 eV": 0.35, "0 to 0.3 eV": 0.42, "0 to 1.5 eV": 0.58}, "shares_at_the_fermi_level_percent": {"La 5d": 80, "La 4f": 10, "O 2p": 2, "N 2p": 2, "C 2p": 2, "the rest": 5}, "states_at_the_fermi_level_per_eV_per_atom_of_its_element": {"La 5d": 0.56, "La 4f": 0.067, "C 2p": 0.071, "O 2p": 0.039, "N 2p": 0.038}}, "structure": {"cell": {"a": 6.464, "b": 11.246, "c": 6.468, "beta": 109.4}, "sites": [["La", "4i", 0.2432, 0, 0.7636], ["La", "8j", 0.2403, 0.1755, 0.2419], ["C", "2a", 0, 0, 0], ["O", "4h", 0, 0.1619, 0.5], ["N", "4g", 0, 0.3284, 0]], "relaxed_in": "r²SCAN", "starting_structure": "a calculated one from the Alexandria database"}, "ground_state": {"method": "r²SCAN", "program": "our DFT code", "energy_above_hull_meV_per_atom": 39, "magnetic_order": "ferromagnetic", "kind_of_order_is_decided_in_this_method": false}, "notes_on_the_results": {"notes": ["Within 1.5 eV of the Fermi level the density of states, per eV and atom and averaged over about 0.1 eV, is highest (0.71) at the upper end of that range. Within 1.5 eV of the Fermi level it is lowest (0.017) at −1.35 eV.", "The remaining notes are on the crystal's structure and ground state.", "The magnetic order is undecided, since a rougher run with opposed spins, which are slight within the atomic spheres, ended near or below parallel spins and wasn't followed up."]}, "run_times": {"this_property": ["Our DFT code, r²SCAN single point with density of states (11 atoms, 294 k-points, 1,584-point k-mesh for the density of states, spin-polarised): 1.7 min on 16 vCPUs (AMD EPYC)."]}}